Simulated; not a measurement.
{"fragment": "NH3", "formula": "H3N", "covered_by": "CO*, 10 in the cell, or 9.0 a nm²", "face": "Mo(321)", "about": "Part of a network of reactions for the thermal atomic layer deposition of Mo on itself. The slab was cut from the crystal at rev-vdW-DF2's lattice (a = 3.149 Å), and is 8.2 Å thick, with its lowest 45% of atoms held. It has narrow (110) terraces, between close-packed steps. In rev-vdW-DF2's tests of this slab with Cl, CO and an adatom, a finer k-mesh than the energies' moved an energy of adsorption by up to 0.02 eV (0.9%), a wider cell (where the site was the same) by 0.010 eV (0.5%), and more held layers by 0.007 eV (0.4%), where the percentages are of those energies' mean size.", "method": "Plane-wave PAW DFT in our DFT code. rev-vdW-DF2 made the structures and vibrations, from starts that learned potentials proposed, and r²SCAN+rVV10, optB88-vdW and RPBE are single points on those structures. optB88-vdW is close kin to rev-vdW-DF2, so their agreement shows little. RPBE has no dispersion, so it binds large fragments too weakly, to the slab and to each other. A star marks what is adsorbed. Energies are electronic, with no zero-point energy unless they say so. PET-MAD ran with D3 dispersion. The slab is Mo66, with its lowest 30 atoms held, in a cell of 1.11 nm² by 25 Å, with a dipole correction. Its k-mesh is 2×2 shifted for structures and 3×3 for energies, which are extrapolated from a Gaussian smearing of 0.2 eV. Each energy had a search for lower electronic states. rev-vdW-DF2's also tested for a magnet, and the other methods have spin only where it found one. In a bond or a structure the slab's atoms are marked (s) and the layer's (l), and z is from the slab's highest atom under the layer alone. Atoms count as bonded within 1.22 times the sum of their covalent radii plus 0.1 Å, and hollows of different stacking aren't told apart. Wavenumbers are with the slab held still, so by the reduced mass the stretch of a bond to one of its atoms is too low, by up to about half where that atom is much the lighter. The layer is held still too, so the stretch of a heavy atom's bond to one of its light atoms can be several times too low. The layer's copies are spectators, and whatever the equation names is added to them. Every structure has that same count, which stay whole on the slab but are arranged anew, and its energy is taken against the layer alone, as its own search arranged it, which needn't be the lowest way. What is added can squeeze the spectators into the rest of a small cell, which can cost more than on a wide face at this coverage. Only a metal atom that is added, bare or in a complex, may bond to spectators, and not if one of its ligands is their like. Any other bond to one counts as another species, and so as another step. Whether such a layer would form, or last at a process's temperature, isn't tested here.", "the_layer_alone_in_rev-vdW-DF2": {"copies_by_their_bonds": {"C to 4 Mo; O to 1 Mo": 3, "C to 3 Mo; O to 2 Mo": 2, "C to 1 Mo": 2, "C to 2 Mo; O to 1 Mo": 1, "C to 3 Mo": 1, "C to 3 Mo; O to 1 Mo": 1}}, "known_errors": ["Against 9 binding energies of H, O and small molecules on Ru, Rh and Ir, derived from measurements, the mean absolute error was 0.33 eV (29% of the mean size) in rev-vdW-DF2, 0.49 (43%) in r²SCAN+rVV10, 0.33 (29%) in optB88-vdW and 0.29 (25%) in RPBE. In rev-vdW-DF2, all of them were too strong. RPBE's error is mostly that of NH₃ and two alkanes, which it binds too weakly or not at all. In rev-vdW-DF2, 7 differences between them of over 0.2 eV (0.61 on average) were 25% off, and 100% had the right sign. So rev-vdW-DF2 missed our pass mark (0.2 eV and 25%, with differences under 50% off and 85% right in sign). Trends between faces are barely tested. No measured case had a halogen, a precursor or a large ligand, or was on Mo or a compound.", "That check is of clean faces. Among spectators only two values were checked, water's binding among O on Ru and CO's barrier to burning among O on Rh (with 0.44 of a layer, against the measured 0.5), and the mean absolute error was 0.18 eV (20% of the mean size) in rev-vdW-DF2, 0.33 (37%) in r²SCAN+rVV10, 0.18 (21%) in optB88-vdW and 0.27 (30%) in RPBE. These are too few for a pass.", "A lower arrangement may exist. A fragment that is no step's reactant has seldom had such a start.", "Of 161 random states and tops on covered faces, a search twice as long from another seed found one lower by over 0.1 eV for 29 (18%), by 1.12 eV at most, and only a higher one for 25. It found one for 1 of the 2 that had none.", "In 14 random cases with no spin in the narrower cells, VASP's r²SCAN+rVV10 gave the saddles' heights over their two ends within 0.008 eV of this program's on average (1.0% of their mean size), and 0.04 eV at worst."], "search": "The learned potential PET-MAD relaxed 68 starts, and then 64 changes to the lowest. Another learned potential relaxed the lowest again. DFT relaxed 5 of the proposed structures.", "reaction": "NH3(g) → NH3*", "its_energy_eV": {"covered": {"rev-vdW-DF2": -1.47, "r²SCAN+rVV10": -1.54, "optB88-vdW": -1.35, "RPBE": -0.42, "range": "1.12 eV, 94% of their mean size (0.19 eV without RPBE)", "signs": "agree"}, "clean": {"rev-vdW-DF2": -1.19, "r²SCAN+rVV10": -1.3, "optB88-vdW": -1.19, "RPBE": -0.76}}, "rise_from_the_clean_face_eV": {"rev-vdW-DF2": -0.28, "r²SCAN+rVV10": -0.24, "optB88-vdW": -0.16, "RPBE": 0.34, "range": "0.62 eV, 243% of their mean size (0.12 eV without RPBE)", "signs": "differ, but only by RPBE's"}, "in_rev-vdW-DF2": {"bonded": "N to 1 Mo", "bonded_on_the_clean_face": "N to 1 Mo", "bonds_to_the_slab_Å": {"N1–Mo(s)": [2.27]}, "own_bonds_Å": {"N1–H2": 1.03, "N1–H3": 1.03, "N1–H4": 1.03}, "bader_charge_e": 0.17, "bader_charges_e": {"N1": -1.06, "H2": 0.41, "H3": 0.41, "H4": 0.41}, "work_function_eV": {"the_layer_alone": 5.98, "with_it": 5.31}, "wavenumbers_cm-1": "133 190 199 353 654 707 1244 1578 1591 3292 3393 3398", "to_the_nearest_spectators_Å": ["H2–O(l) 2.19", "H4–O(l) 2.42", "H3–O(l) 2.49"], "structure_Å": "N1 0.00 0.00 1.96; H2 -0.59 -0.62 2.53; H3 0.98 -0.10 2.27; H4 -0.27 0.97 2.17; Mo(s) -0.03 -0.50 -0.24; O(l) -1.65 -2.48 2.08; O(l) -1.12 2.92 1.01; O(l) 2.99 -0.82 1.00"}, "run_times": ["a search for a fragment's layers with the learned potential PET-MAD (110 atoms): 4,876 s on 16 vCPUs (AMD EPYC).", "anneals by molecular dynamics, and relaxations with a learned potential, and not DFT (86 atoms): 76 s on one shared H100.", "relaxations with a learned potential, and not DFT, 2 runs (86 to 90 atoms): 1 to 2 s each on one shared H100.", "rev-vdW-DF2 relaxation of a slab in our DFT code, 10 runs (86 to 90 atoms): 122 to 327 s each on 16 vCPUs (AMD EPYC).", "rev-vdW-DF2 single point on a slab in our DFT code, with a search for lower electronic states, 3 runs (86 to 90 atoms): 34 to 448 s each on 16 vCPUs (AMD EPYC).", "a search for a fragment's poses with the learned potential PET-MAD (70 atoms): 137 s on 16 vCPUs (AMD EPYC).", "a search for a fragment's poses among spectators with the learned potential PET-MAD (90 atoms): 659 s on 16 vCPUs (AMD EPYC).", "r²SCAN+rVV10 single point on a slab in our DFT code, with a search for lower electronic states, 2 runs (86 to 90 atoms): 206 to 265 s each on 16 vCPUs (AMD EPYC, Intel Xeon).", "optB88-vdW single point on a slab in our DFT code, with a search for lower electronic states, 2 runs (86 to 90 atoms): 82 to 91 s each on 16 vCPUs (AMD EPYC).", "RPBE single point on a slab in our DFT code, with a search for lower electronic states, 2 runs (86 to 90 atoms): 44 to 72 s each on 16 vCPUs (AMD EPYC).", "rev-vdW-DF2 force constants of an adsorbate by finite differences in our DFT code (90 atoms): 424 s on 16 vCPUs (AMD EPYC)."]}